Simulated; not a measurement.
{"formula": "NaCaB5O6(OH)6·5H2O", "space_group": "P-1", "property": "the elastic constants, and the bulk, shear and Young's moduli", "method": {"name": "small strains, starting from the crystal as relaxed in vdW-DF-cx", "program": "VASP 6.6.1", "run_in": "vdW-DF-cx", "as_run": ["VASP strained the relaxed crystal, in vdW-DF-cx."], "by_quantity": ["bulk modulus: vdW-DF-cx, Hill's mean"], "in_general": "The cell is strained slightly along each independent direction, its atoms are relaxed, and the elastic constants are read from the stresses, in the ground state's own method and magnetic order. The moduli are Hill's means for a dense polycrystal at 0 K. They say how a perfect crystal gives at first, and nothing of when it yields or breaks. Our DFT code, VASP or ABINIT gives the forces and stresses, and our own scripts fit the constants to them. Outside our DFT code they also relax the atoms, and they correct VASP's stress for its cutoff."}, "notes": ["VASP strained the relaxed crystal, in vdW-DF-cx."], "structure": {"cell": {"a": 6.591, "b": 8.71, "c": 12.776, "alpha": 105.13, "beta": 90.47, "gamma": 108.25}, "sites": [["Na", "2i", 0.2461, 0.4732, 0.0001], ["Ca", "2i", 0.2988, 0.1427, 0.5251], ["H", "2i", 0.0309, 0.7874, 0.5556], ["H", "2i", 0.0946, 0.5852, 0.8391], ["H", "2i", 0.0644, 0.0833, 0.7063], ["H", "2i", 0.0978, 0.0941, 0.9198], ["H", "2i", 0.1274, 0.146, 0.1069], ["H", "2i", 0.119, 0.4036, 0.3294], ["H", "2i", 0.1285, 0.8232, 0.8179], ["H", "2i", 0.174, 0.4322, 0.6301], ["H", "2i", 0.2975, 0.0747, 0.7283], ["H", "2i", 0.3397, 0.1841, 0.9727], ["H", "2i", 0.2917, 0.5856, 0.4965], ["H", "2i", 0.3227, 0.8032, 0.0917], ["H", "2i", 0.3281, 0.8, 0.9639], ["H", "2i", 0.4224, 0.5347, 0.6452], ["H", "2i", 0.3919, 0.3587, 0.7995], ["H", "2i", 0.4923, 0.446, 0.1828], ["B", "2i", 0.1048, 0.6472, 0.2291], ["B", "2i", 0.2234, 0.7645, 0.4296], ["B", "2i", 0.2081, 0.1879, 0.2752], ["B", "2i", 0.3335, 0.9468, 0.2995], ["B", "2i", 0.4272, 0.8237, 0.7697], ["O", "2i", 0.0024, 0.485, 0.8608], ["O", "2i", 0.0609, 0.1121, 0.171], ["O", "2i", 0.075, 0.8415, 0.4959], ["O", "2i", 0.0954, 0.6243, 0.3322], ["O", "2i", 0.1385, 0.3109, 0.3538], ["O", "2i", 0.1889, 0.1848, 0.982], ["O", "2i", 0.2138, 0.7963, 0.2092], ["O", "2i", 0.2052, 0.0595, 0.3301], ["O", "2i", 0.2201, 0.1485, 0.7102], ["O", "2i", 0.2417, 0.7628, 0.8177], ["O", "2i", 0.311, 0.4362, 0.5975], ["O", "2i", 0.3462, 0.7034, 0.4954], ["O", "2i", 0.3833, 0.8975, 0.3948], ["O", "2i", 0.3936, 0.7743, 0.0238], ["O", "2i", 0.4309, 0.2659, 0.244], ["O", "2i", 0.4637, 0.9703, 0.7419], ["O", "2i", 0.4832, 0.4628, 0.853]], "relaxed_in": "vdW-DF-cx", "starting_structure": "a measured one from the Crystallography Open Database"}, "values": {"bulk_modulus_in_GPa": 39, "shear_modulus_in_GPa": 19, "Young's_modulus_in_GPa": 50}, "notes_on_the_results": {"notes": ["Elastic constants in GPa (atoms relaxed under strains of about 1%, x along a and y in the plane of a and b): C₁₁ = 81.3, C₁₂ = 17.8, C₁₃ = 20.3, C₂₂ = 86.2, C₂₃ = 25.1, C₃₃ = 64.9, C₄₄ = 19.1, C₅₅ = 15.3, C₆₆ = 14.2, C₁₄ = 0.9, C₁₅ = −0.1, C₁₆ = 4.6, C₂₄ = −6.8, C₂₅ = 0.9, C₂₆ = 7.9, C₃₄ = −1.6, C₃₅ = −0.5, C₃₆ = 2.8, C₄₅ = 3.9, C₄₆ = 0.3, C₅₆ = −0.7.", "A polycrystal, by Hill's mean: bulk modulus 38.6 GPa, shear modulus 19.5 GPa, Young's modulus 50.1 GPa, Poisson's ratio 0.28."]}, "run_times": {"this_calculation": ["The learned potential PET-OMat, finite-difference Hessian to precondition DFT's relaxation, 13 runs (80 atoms): 64 to 85 s each on 4 vCPUs (AMD EPYC), summing to 17 min.", "VASP, vdW-DF-cx relaxation in a fixed cell for the elastic constants, 13 runs (80 atoms, 30 k-points): from 16 min (2 steps) to 64 min (5 steps) on 32 vCPUs (AMD EPYC), summing to 9.8 h.", "Together these used 314 vCPU-hours."]}}